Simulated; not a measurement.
{"formula": "NaFeO2", "space_group": "Pna2_1", "property": "electric field gradients and quadrupole couplings", "method": {"name": "r²SCAN+U (U = 2.5 eV on Fe)", "program": "dft", "known_error": "In our tests on 74 crystals, none a known magnet or with a U, 83 quadrupole couplings lay typically 10% from the measured ones, but small ones can be far off, and in four salts with nearly degenerate d orbitals Fe's Mössbauer splittings were mostly 1.6 to 3 times too large."}, "notes": ["The gradients are for atoms at rest. Vzz is the tensor's principal value of largest size. A coupling is the size of eQVzz/h, for the isotope's tabulated quadrupole moment Q (Stone, IAEA, INDC(NDS)-0833, 2021). A site's number counts its element's sites in the structure's order.", "The gradients are those of the magnetic state, whose order, uneven filling of the orbitals or slight distortion can give a site a gradient or an asymmetry that the structure's symmetry forbids. Where it makes a site's atoms differ, the largest is given. An NQR line leaves out the hyperfine field of that order, which would split it.", "The remaining notes are on the crystal's structure and ground state.", "In our tests on oxides, the gap in r²SCAN with a U missed measured ones by 0.5 eV on average, and was about as often too wide as too narrow.", "r²SCAN+U can choose the wrong magnetic order, or give one to a crystal that really has none."], "caution": "Some of these results are doubtful; see the notes after them.", "structure": {"cell": {"a": 5.693, "b": 7.106, "c": 5.373}, "sites": [["Na", "4a", 0.0765, 0.1223, 0], ["Fe", "4a", 0.0691, 0.6268, 0.0135], ["O", "4a", 0.0452, 0.5897, 0.3575], ["O", "4a", 0.1129, 0.1611, 0.4316]], "relaxed_in": "r²SCAN+U (U = 2.5 eV on Fe)", "starting_structure": "a measured one from the Crystallography Open Database"}, "values": {"sites": {"Na": {"Vzz_1e21_V_per_m2": -0.67, "asymmetry": 0.46, "Vzz_axis": "at 29° to its shortest bond (to O)", "isotope": "23Na", "quadrupole_coupling_size_MHz": 1.69, "highest_NQR_line_MHz": 0.876}, "Fe": {"Vzz_1e21_V_per_m2": 0.69, "asymmetry": 0.84}, "O1": {"Vzz_1e21_V_per_m2": 3.91, "asymmetry": 0.5, "isotope": "17O", "quadrupole_coupling_size_MHz": 2.42, "highest_NQR_line_MHz": 0.695}, "O2": {"Vzz_1e21_V_per_m2": 3.8, "asymmetry": 0.39, "isotope": "17O", "quadrupole_coupling_size_MHz": 2.35, "highest_NQR_line_MHz": 0.687}}}, "ground_state": {"method": "r²SCAN+U", "program": "dft", "energy_above_hull_meV_per_atom": 0, "magnetic_order": "antiferromagnetic"}, "notes_on_the_results": {"notes": ["Where the asymmetry is near 1, Vzz's sign and axis say little."]}, "run_times": {"this_property": ["r²SCAN+U single point with electric field gradients (16 atoms, 200 k-points, spin-polarised): 48 s on 16 vCPUs (AMD EPYC)."]}}